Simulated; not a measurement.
{"formula": "C2H8Br2Si2", "space_group": "Pbca", "property": "band gap", "method": {"name": "HSE06, without phonons or spin–orbit coupling, but for the values that name the coupling", "program": "dft", "known_error": "In our tests on crystals of molecules or rare-gas atoms, HSE06's gap was 2 to 4.6 eV narrower than our G₀W₀'s and 3.8 narrower than one measured band gap, though 0.3 above one edge of absorption."}, "notes": ["HSE06's band edges were sought on its k-mesh, at points where the ground state's bands lie at or near their edges, and where its own levels pointed to a narrower gap. So a place that symmetry doesn't fix is usually taken from those bands, and is only rough.", "Coordinates of k are in the reciprocal axes of the conventional cell."], "values": {"band_gap_eV": 5.97, "gap_type": "indirect", "valence_top_at": "near k = (0.36, 0, 0.01)", "conduction_bottom_at": "Γ", "least_direct_gap_eV": 6.0, "least_direct_gap_at": "near k = (0.26, 0, 0)", "band_gap_with_spin_orbit_eV": 5.95}, "structure": {"cell": {"a": 7.876, "b": 9.843, "c": 9.869}, "sites": [["Si", "8c", 0.0395, 0.1907, 0.127], ["C", "8c", 0.073, 0.0518, 0.0016], ["H", "8c", 0.0904, 0.0988, 0.9019], ["H", "8c", 0.1249, 0.7613, 0.39], ["H", "8c", 0.1816, 0.2112, 0.636], ["H", "8c", 0.1936, 0.0022, 0.026], ["Br", "8c", 0.0244, 0.0907, 0.3324]], "relaxed_in": "r²SCAN+rVV10", "starting_structure": "a measured one from the Crystallography Open Database"}, "ground_state": {"method": "r²SCAN+rVV10", "program": "dft", "energy_above_hull_meV_per_atom": 80, "band_gap_eV": 5.18, "magnetic_order": "none"}, "notes_on_the_results": {"notes": ["At their nearest, the two edges' k-points lie 0.29 Å⁻¹ apart.", "The gap with spin–orbit coupling is HSE06's, less the 0.02 eV that the coupling takes from the gap in r²SCAN on this structure.", "The remaining notes are on the crystal's structure and ground state.", "Its volume ends 5% smaller than in the measured structure from which it began. The calculation leaves out thermal and zero-point expansion."]}, "run_times": {"this_property": ["HSE06 single point with band energies (56 atoms, 8 k-points, bands at 6 k-points): 26 s on 32 vCPUs (AMD EPYC).", "r²SCAN single point, 2 runs (56 atoms): 5 s (3×3×3 k-mesh) and 13 s (54 k-points) on 16 vCPUs (AMD EPYC).", "r²SCAN single point with band energies, 3 runs (56 atoms, 3×3×3 k-mesh): from 9 s (bands at 15 k-points) to 17 s (bands at 48 k-points) on 16 vCPUs, summing to 40 s.", "r²SCAN+SOC single point with band energies (56 atoms, 3×3×3 k-mesh, with a search for the band edges over many further k-points): 73 s on 16 vCPUs (Intel Xeon).", "Together these used 49 vCPU-minutes.", "Of these, the runs added for a study of the band edges with spin–orbit coupling (methods run: r²SCAN, r²SCAN+SOC) used 35 vCPU-minutes.", "A calculation may also rest on runs that weren't added for it."]}}